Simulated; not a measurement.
{"series": "Binding of L, with a charge of −3, to give Ga(III) with 1 × L, at a net charge of 0", "what_changes": "the ligand L", "about": "These values are gathered from the members' own records, and the series may have further members that aren't given here. A pair of members is compared in the methods that have both. The methods disagree on it if two put it in opposite orders, each by more than any stated margin, and it's otherwise too close to tell if one is within that margin. Signs are counted likewise. A percentage is null where the mean size is within the margin. Agreement between methods doesn't show that they're right.", "quantities": [{"quantity": "log₁₀ K of binding, with 12 outer waters", "methods_and_checks": ["Single points in def2-TZVPD and SMD water, with any CCSD(T) in a local approximation (DLPNO) and near its basis limit, on B3LYP-D4's structures and vibrations of the lowest forms that a learned potential proposed, at 25 °C. Any CCSD(T) has ωB97M-V's outer waters. All methods share their arrangements, which scatter by about 6 kJ/mol a solute, so small differences between members may be chance. Against 553 binding constants that were measured, or follow from measured constants, ωB97M-V's values with 12 outer waters were 2.5 powers of ten off on average (50% of their mean size), with a mean error of +1.8. The other methods' average misses were: PBE0-D3(BJ) 3.3, r²SCAN-D4 2.9, CCSD(T) 2.5 (on 131). Between like-charged cases that differ only in the ion or the ligand, the 2741 changes were off by 67% of their measured mean size, and 92% of the 1754 of a power of ten or more had the right sign. Within one oxidation state, the 2708 changes were off by 67% of their measured mean size, and 92% of the 1736 of a power of ten or more had the right sign. The check of ωB97M-V, whose marks were 2 powers of ten, 50% and 85%, was missed."], "members": [{"member": "citrate, as C₆H₅O₇³⁻", "note": "[Ga(H₂O)₆]³⁺ + C₆H₅O₇³⁻ ⇌ [Ga(C₆H₅O₇)(H₂O)₃] + 3 H₂O.", "ωB97M-V": 14.6, "PBE0-D3(BJ)": 17.2, "r²SCAN-D4": 15.9}, {"member": "nitrilotriacetate, as C₆H₆NO₆³⁻", "note": "[Ga(H₂O)₆]³⁺ + C₆H₆NO₆³⁻ ⇌ [Ga(C₆H₆NO₆)(H₂O)₂] + 4 H₂O.", "ωB97M-V": 25.7, "PBE0-D3(BJ)": 28.5, "r²SCAN-D4": 26.6}], "agreement": {"margin": 0.5, "all methods": {"on_each_member's_sign": {"agree": 2, "disagree": 0}, "on_each_pair's_order": {"agree": 1, "disagree": 0}}, "PBE0-D3(BJ) against ωB97M-V": {"on_each_member's_sign": {"agree": 2, "disagree": 0}, "on_each_pair's_order": {"agree": 1, "disagree": 0}, "mean_difference": 2.7, "mean_absolute_difference_as_percent_of_the_mean_size": 13.4, "mean_absolute_difference_in_changes_between_members_as_percent_of_their_mean_size": 1.8}, "r²SCAN-D4 against ωB97M-V": {"on_each_member's_sign": {"agree": 2, "disagree": 0}, "on_each_pair's_order": {"agree": 1, "disagree": 0}, "mean_difference": 1.1, "mean_absolute_difference_as_percent_of_the_mean_size": 5.5, "mean_absolute_difference_in_changes_between_members_as_percent_of_their_mean_size": 3.6}}}, {"quantity": "log₁₀ K of binding, with no outer waters", "methods_and_checks": ["Single points in def2-TZVPD and SMD water, with any CCSD(T) in a local approximation (DLPNO) and near its basis limit, on B3LYP-D4's structures and vibrations of the lowest forms that a learned potential proposed, at 25 °C. Each species' form was chosen by ωB97M-V, allowing for outer waters, and so needn't be its lowest without them, or in another method. Against 553 binding constants that were measured, or follow from measured constants, ωB97M-V's values with no outer waters were 9.3 powers of ten off on average (185% of their mean size), with a mean error of +9.3. The other methods' average misses were: PBE0-D3(BJ) 10.0, r²SCAN-D4 10.1, LC-ωPBE-D3(BJ) 10.4, CCSD(T) 9.1 (on 188). Between like-charged cases that differ only in the ion or the ligand, the 2741 changes were off by 121% of their measured mean size, and 93% of the 1754 of a power of ten or more had the right sign. Within one oxidation state, the 2708 changes were off by 120% of their measured mean size, and 93% of the 1736 of a power of ten or more had the right sign. The check of ωB97M-V, whose marks were 2 powers of ten, 50% and 85%, was missed."], "members": [{"member": "citrate, as C₆H₅O₇³⁻", "note": "[Ga(H₂O)₆]³⁺ + C₆H₅O₇³⁻ ⇌ [Ga(C₆H₅O₇)(H₂O)₃] + 3 H₂O.", "ωB97M-V": 36.2, "PBE0-D3(BJ)": 37.3, "r²SCAN-D4": 36.6, "LC-ωPBE-D3(BJ)": 37.8}, {"member": "nitrilotriacetate, as C₆H₆NO₆³⁻", "note": "[Ga(H₂O)₆]³⁺ + C₆H₆NO₆³⁻ ⇌ [Ga(C₆H₆NO₆)(H₂O)₂] + 4 H₂O.", "ωB97M-V": 49.1, "PBE0-D3(BJ)": 50.1, "r²SCAN-D4": 48.4, "LC-ωPBE-D3(BJ)": 51.8}], "agreement": {"margin": 0.5, "all methods": {"on_each_member's_sign": {"agree": 2, "disagree": 0}, "on_each_pair's_order": {"agree": 1, "disagree": 0}}, "PBE0-D3(BJ) against ωB97M-V": {"on_each_member's_sign": {"agree": 2, "disagree": 0}, "on_each_pair's_order": {"agree": 1, "disagree": 0}, "mean_difference": 1.05, "mean_absolute_difference_as_percent_of_the_mean_size": 2.5, "mean_absolute_difference_in_changes_between_members_as_percent_of_their_mean_size": 0.8}, "r²SCAN-D4 against ωB97M-V": {"on_each_member's_sign": {"agree": 2, "disagree": 0}, "on_each_pair's_order": {"agree": 1, "disagree": 0}, "mean_difference": -0.15, "mean_absolute_difference_as_percent_of_the_mean_size": 1.3, "mean_absolute_difference_in_changes_between_members_as_percent_of_their_mean_size": 8.5}, "LC-ωPBE-D3(BJ) against ωB97M-V": {"on_each_member's_sign": {"agree": 2, "disagree": 0}, "on_each_pair's_order": {"agree": 1, "disagree": 0}, "mean_difference": 2.15, "mean_absolute_difference_as_percent_of_the_mean_size": 5.0, "mean_absolute_difference_in_changes_between_members_as_percent_of_their_mean_size": 8.5}}}, {"quantity": "the product's shortest bond from the centre to that ligand, in Å", "methods_and_checks": ["B3LYP-D4 in C-PCM water, with no outer waters. Each species' form was chosen by ωB97M-V, allowing for outer waters, and so needn't be its lowest without them, or in another method."], "members": [{"member": "citrate, as C₆H₅O₇³⁻", "note": "In [Ga(C₆H₅O₇)(H₂O)₃].", "B3LYP-D4": 1.907}, {"member": "nitrilotriacetate, as C₆H₆NO₆³⁻", "note": "In [Ga(C₆H₆NO₆)(H₂O)₂].", "B3LYP-D4": 1.95}]}]}